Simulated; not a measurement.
{"formula": "K3PrTb2O6", "space_group": "C2/m", "property": "refractive index and optical absorption", "method": {"name": "r²SCAN by independent particles, moved to HSE06's gap, without excitons, local fields, phonons or spin–orbit coupling", "program": "our DFT code", "known_error": "We have no test with 4f electrons held in the core, and in our tests on 54 other crystals with direct gaps over 1.2 eV, it missed the refractive index measured below the gap by 3% on average."}, "notes": ["The 4f electrons of Pr and Tb are held in the core, so every transition from or to them is missing, and the real crystal can absorb light below these onsets.", "Coordinates of k are in the reciprocal axes of the conventional cell.", "The remaining notes are on the crystal's structure and ground state.", "Pr and Tb are calculated as trivalent, with their 4f electrons held in the core, so those moments and levels are left out. Their PAW files are pslibrary's, regenerated with an added f projector that was set by agreement with VASP.", "The gap in r²SCAN is usually too narrow, unless a real 4f level lies inside it."], "structure": {"cell": {"a": 6.131, "b": 10.62, "c": 6.547, "beta": 108.18}, "sites": [["K", "2a", 0, 0, 0], ["K", "4g", 0, 0.3316, 0], ["Pr", "2d", 0, 0.5, 0.5], ["Tb", "4h", 0, 0.1666, 0.5], ["O", "4i", 0.2177, 0, 0.6899], ["O", "8j", 0.2358, 0.3273, 0.6893]], "relaxed_in": "r²SCAN", "starting_structure": "a calculated one from the Alexandria database"}, "values": {"refractive_index_at_long_wavelengths": 1.82, "electronic_permittivity": 3.32, "refractive_index_at_589_nm": 1.85, "refractive_index_at_589_nm_by_polarisation": {"perpendicular to the ab plane": 1.79, "along a": 1.88, "along b": 1.88}, "birefringence_at_long_wavelengths": 0.084, "birefringence_at_589_nm": 0.091, "abbe_number": 39, "onset_of_direct_absorption_at_1_per_μm_eV": 5.39, "onset_above_band_gap_eV": 0.11, "onset_of_direct_absorption_at_10_per_μm_eV": 5.59, "direct_absorption_at_589_nm_per_μm": 0, "efficiency_of_an_ideal_solar_cell_0.5_μm_thick_by_direct_absorption_percent": 0.0}, "ground_state": {"method": "r²SCAN", "program": "our DFT code", "energy_above_hull_meV_per_atom": 7, "magnetic_order_without_4f_moments": "none"}, "notes_on_the_results": {"notes": ["Every transition is moved up by 1.04 eV, which makes the least direct gap 5.38 eV, as in HSE06. The band gap in HSE06 is 5.28 eV, and without phonons nothing is absorbed between the two.", "The transition across r²SCAN's least direct gap, at the zone-boundary point k = (0.5, 0.5, −0.5), is weak: its Kane energy 2|p|²/m is 0.12 eV, as a mean over polarisations. The first transition at that point whose mean Kane energy is 1 eV or more lies 2.66 eV higher.", "The polarisations' onsets lie close together: their spread, from where one reaches 1 per μm to where all do, is 0.05 eV.", "Up to 12 eV, the mean ε₂, smoothed by 0.1 eV, has peaks of 3.1 at 6.7 eV, 3.5 at 8.1 eV, 4.4 at 10.5 eV and 3.7 at 11.5 eV.", "The onsets share the error of HSE06's gap. In our tests on crystals other than halides to which it gave 4 to 6 eV, HSE06 missed 14 measured band gaps by 0.4 eV on average, nearly always too narrow, and 28 edges of absorption by as much, either way.", "The remaining notes are on the crystal's structure and ground state.", "Pr's filled 4f level can really lie above the anions' bands, and narrow the gap greatly. Tb's filled 4f level can really lie above the anions' bands, and narrow the gap greatly."]}, "run_times": {"this_property": ["Our DFT code, HSE06 single point with band energies (12 atoms, 3×3×3 k-mesh, bands at 7 k-points): 1.9 min on 16 vCPUs (Intel Xeon).", "Our DFT code, r²SCAN single point with independent-particle optics (12 atoms, 100 k-points, 105 bands, k·p interpolation between the k-points): 88 s on 4 vCPUs (Intel Xeon).", "Our DFT code, r²SCAN single point with independent-particle optics (12 atoms, 100 k-points, 1 k-point for the optics, 38 empty bands): 30 s on 4 vCPUs (Intel Xeon).", "Together these used 37 vCPU-minutes."]}}